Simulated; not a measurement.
{"formula": "K3ErSi3O8(OH)2", "space_group": "Pnma", "property": "refractive index and optical absorption", "method": {"name": "r²SCAN by independent particles, moved to HSE06's gap, without excitons, local fields, phonons or spin–orbit coupling", "program": "our DFT code", "known_error": "We have no test with 4f electrons held in the core, and in our tests on 54 other crystals with direct gaps over 1.2 eV, it missed the refractive index measured below the gap by 3% on average."}, "notes": ["The 4f electrons of Er are held in the core, so every transition from or to them is missing, and the real crystal can absorb light below these onsets.", "The onsets share the error of HSE06's gap. In our tests on 19 crystals other than halides to which it gave over 6 eV, HSE06 missed the measured gap, mostly an edge of absorption, by 0.65 eV on average, and was usually too narrow.", "The remaining notes are on the crystal's structure and ground state.", "Er is calculated as trivalent, with its 4f electrons held in the core, so their moment and levels are left out. Its PAW file is pslibrary's, regenerated with an added f projector that was set by agreement with VASP.", "The gap in r²SCAN is usually too narrow, but the 4f levels that are left out, above all Pr's and Tb's, can really lie inside a wide gap, and make the real one narrower still."], "structure": {"cell": {"a": 13.141, "b": 13.466, "c": 5.846}, "sites": [["K", "4c", 0.1273, 0.25, 0.0815], ["K", "8d", 0.1379, 0.0151, 0.4135], ["Er", "4c", 0.4596, 0.25, 0.9135], ["H", "8d", 0.0713, 0.0619, 0.8859], ["Si", "4c", 0.2474, 0.25, 0.5853], ["Si", "8d", 0.0986, 0.6035, 0.9126], ["O", "4c", 0.1261, 0.25, 0.5756], ["O", "4c", 0.2962, 0.25, 0.8351], ["O", "8d", 0.0313, 0.6307, 0.1354], ["O", "8d", 0.0429, 0.6305, 0.6765], ["O", "8d", 0.1305, 0.0166, 0.9133], ["O", "8d", 0.2128, 0.6532, 0.9336]], "relaxed_in": "r²SCAN", "starting_structure": "a calculated one from the Materials Project"}, "values": {"refractive_index_at_long_wavelengths": 1.58, "electronic_permittivity": 2.49, "refractive_index_at_589_nm": 1.59, "refractive_index_at_589_nm_by_polarisation": {"along a": 1.6, "along b": 1.58, "along c": 1.59}, "birefringence_at_long_wavelengths": 0.019, "birefringence_at_589_nm": 0.019, "abbe_number": 71, "onset_of_direct_absorption_at_1_per_μm_eV": 7.14, "onset_above_band_gap_eV": 0.6, "onset_of_direct_absorption_at_10_per_μm_eV": 8.24, "direct_absorption_at_589_nm_per_μm": 0, "efficiency_of_an_ideal_solar_cell_0.5_μm_thick_by_direct_absorption_percent": 0.0}, "ground_state": {"method": "r²SCAN", "program": "our DFT code", "energy_above_hull_meV_per_atom": 0, "magnetic_order_without_4f_moments": "none"}, "notes_on_the_results": {"notes": ["Every transition is moved up by 1.05 eV, which makes the least direct gap 6.53 eV, as in HSE06. That is also its band gap.", "The transition across r²SCAN's least direct gap, at Γ, is forbidden or nearly so: its Kane energy 2|p|²/m is under 0.01 eV. The first transition at that point whose mean Kane energy is 1 eV or more lies 0.71 eV higher.", "Direct absorption that is under 1 per μm, but can still matter in a thick piece, begins at the least direct gap of 6.53 eV.", "Some polarisation reaches 1 per μm at 7.06 eV, and at 7.29 eV all of them do, a spread of 0.23 eV. By axis, it is first reached at 7.29 eV along a, 7.06 eV along b and 7.20 eV along c.", "Up to 14 eV, the mean ε₂, smoothed by 0.1 eV, has peaks of 2.8 at 9.3 eV and 2.5 at 10.2 eV."]}, "run_times": {"this_property": ["Our DFT code, HSE06 single point with band energies (76 atoms, 6 k-points, bands at 6 k-points): 8.7 min on 32 vCPUs (AMD EPYC).", "Our DFT code, r²SCAN single point with independent-particle optics (76 atoms, 24 k-points, 12-point k-mesh for the optics, 466 bands, k·p interpolation between the k-points): 99 s on 16 vCPUs (AMD EPYC).", "Our DFT code, r²SCAN single point with independent-particle optics (76 atoms, 24 k-points, 1 k-point for the optics, 160 empty bands): 55 s on 16 vCPUs (AMD EPYC).", "Together these used 5.3 vCPU-hours."]}}